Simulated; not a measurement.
{"formula": "SrBiBS4", "space_group": "P2_1/m", "property": "Bader charges", "method": {"name": "r²SCAN, with Bader's analysis of the density", "program": "our DFT code", "known_error": "In our tests on over 100 crystals, our DFT code's and VASP's mean charges of an element differed by 0.01 e in the median, and by about 0.3 e at most, in perchlorates, where our DFT code's match a calculation with all the electrons."}, "notes": ["Sites are numbered by element in the order of the structure's list, and are given only where an element's atoms differ by 0.05 e or more.", "A Bader charge is not an oxidation state: in a salt it's usually smaller, and in an alloy it also counts how the atoms share the space.", "Our own script averages the atoms' charges, and gives any maximum of the density on a bond between two like atoms of a non-metal or metalloid to those atoms.", "The values leave out spin–orbit coupling.", "The remaining notes are on the crystal's structure and ground state.", "Without spin–orbit coupling, the gap in r²SCAN of a compound of Pb, Bi or Po can be far wider than the real one, as it is in PbTe and Bi₂Te₃.", "With spin–orbit coupling a gap in r²SCAN is usually too narrow, so it needn't be nearer the real one than the gap without."], "structure": {"cell": {"a": 6.342, "b": 6.348, "c": 8.016, "beta": 107.9}, "sites": [["Sr", "2e", 0.2142, 0.25, 0.4311], ["Bi", "2e", 0.2631, 0.25, 0.9578], ["B", "2e", 0.7151, 0.25, 0.8028], ["S", "2e", 0.89, 0.25, 0.0527], ["S", "2e", 0.9069, 0.25, 0.6513], ["S", "4f", 0.4772, 0.5106, 0.2465]], "relaxed_in": "r²SCAN", "starting_structure": "a calculated one from the Alexandria database"}, "values": {"mean_charges_e": {"Sr": 1.57, "Bi": 1.42, "B": 1.62, "S": -1.15}, "charges_of_unlike_sites_e": {"S1": -1.08, "S2": -1.23, "S3": -1.16}, "mean_basin_volumes_Å3": {"Sr": 19.2, "Bi": 21.1, "B": 3.7, "S": 27.4}}, "ground_state": {"method": "r²SCAN", "program": "our DFT code", "energy_above_hull_meV_per_atom": 40, "magnetic_order": "none"}, "run_times": {"this_property": ["Our DFT code, r²SCAN single point with Bader charges (14 atoms, 120 k-points): 34 s on 4 vCPUs (AMD EPYC)."]}}